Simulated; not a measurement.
{"formula": "La12Co6Al", "space_group": "Im-3", "property": "plasma frequency and Fermi velocity", "method": {"name": "r²SCAN", "program": "The DFT code and BoltzTraP2 26.3.1", "known_error": "In our tests on 28 metals, its plasma frequencies missed the measured ones by 13% in the median and were mostly too high, most of all in the magnets Fe and FeSn, at 1.7 and 2.6 times the measured."}, "notes": ["BoltzTraP2 interpolated the bands from 10429 irreducible k-points. The sums over the Fermi surface are at 300 K, without spin–orbit coupling, averaged over magnetic domains. The plasma frequency is Drude's, unscreened. All electrons are taken to have one mean free path λ, which isn't calculated. Correlations that make electrons heavier are left out.", "These are the figures of the magnetic order that is given, and can change much with that order.", "The remaining notes are on the crystal's structure and ground state.", "r²SCAN puts the magnetic metals Cr, Fe and Co too low in energy beside many of their compounds, so one that has been made can seem unstable, most of all where that element is among its competing phases.", "r²SCAN can give a metal moments that are too large, or that the real one lacks, and can choose the wrong order."], "caution": "The crystal's structure or ground state is in some doubt; see the notes after the results.", "structure": {"cell": {"a": 10.159}, "sites": [["La", "24g", 0, 0.1904, 0.3084], ["Co", "12e", 0.1113, 0, 0.5], ["Al", "2a", 0, 0, 0]], "relaxed_in": "r²SCAN", "starting_structure": "a calculated one from the Alexandria database"}, "values": {"plasma_frequency_eV": 1.77, "rms_fermi_velocity_1e5_m_per_s": 1.99, "resistivity_times_mean_free_path_1e-16_ohm_m2": 34.5, "spin_polarisation_of_current_percent": 6}, "ground_state": {"method": "r²SCAN", "program": "dft", "energy_above_hull_meV_per_atom": 71, "magnetic_order": "ferrimagnetic", "kind_of_order_is_decided_in_this_method": false}, "notes_on_the_results": {"notes": ["The mean plasma frequency is 1.29 eV for the majority spin and 1.22 eV for the minority spin, which add in squares. In these sums the two spins have 0.38 and 0.46 states per eV and atom, with root-mean-square velocities of 2.15 and 1.85 × 10⁵ m/s. With one relaxation time, the current's spin polarisation is 6%, in favour of the majority spin.", "The remaining notes are on the crystal's structure and ground state.", "The magnetic order is undecided, since the lowest states are too close to rank with confidence.", "A non-collinear magnetic order, of which none was calculated, is likely to be lower."]}, "run_times": {"this_property": ["r²SCAN single point with band energies, 52 runs (19 atoms, 6×6×6 k-mesh, spin-polarised): from 72 s (bands at 46 k-points) to 3.9 min (bands at 387 k-points) on 16 vCPUs (AMD EPYC), summing to 2.4 h.", "BoltzTraP2, band interpolation and Boltzmann transport, 5 runs (19 atoms): from 4 s (24 bands, 216 irreducible k-points) to 14 s (25 bands, 1,245 irreducible k-points) on 4 vCPUs (Intel Xeon), summing to 34 s.", "BoltzTraP2, band interpolation and Boltzmann transport, 2 runs (19 atoms, 25 bands): 57 s (3,729 irreducible k-points) and 9.8 min (10,429 irreducible k-points) on 32 vCPUs (AMD EPYC).", "Together these used 44 vCPU-hours."]}}